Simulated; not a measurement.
{"formula": "PrAlO3", "space_group": "R-3c", "property": "the electronic and static permittivities, Born charges and optical vibrations at Γ", "method": {"name": "the dielectric response, starting from the crystal as relaxed in HSE06+D3", "program": "our DFT code", "run_in": "HSE06+D3", "as_run": ["Our DFT code calculated the response to a field and the vibrations at Γ by perturbation theory in HSE06+D3, for the relaxed crystal."], "by_quantity": ["birefringence: HSE06+D3, of the electrons alone, at long wavelengths; in size", "refractive index: HSE06+D3, of the electrons alone, at long wavelengths"], "in_general": "Perturbation theory gives the electronic permittivity and, except in most magnets, the Born charges. Where it can't take the ground state's functional, another stands in. Harmonic vibrations give the ions' part. Against measurements, r²SCAN's electronic permittivity was typically 5% off (HSE06's 2%), at worst 31% high or 66% low, and the top frequency 3%. Across 120 crystals, r²SCAN's static permittivity was typically 4% off below 20, and 21% above. Our DFT code gives the electrons' response and force constants. A repeat uses VASP. Our own scripts take slopes where runs give only forces or Berry phases, impose symmetry and sum rules, find the modes, and apply Gonze and Lee's formulas.", "caveats": ["Our PAW files hold the 4f electrons of Pr in the core, as those of a trivalent ion, so its 4f moments and levels are left out unless a method treats that shell by name."]}, "notes": ["Our DFT code calculated the response to a field and the vibrations at Γ by perturbation theory in HSE06+D3, for the relaxed crystal."], "structure": {"cell": {"a": 5.297, "c": 12.852}, "sites": [["Pr", "6a", 0, 0, 0.25], ["Al", "6b", 0, 0, 0], ["O", "18e", 0.459, 0, 0.25]], "relaxed_in": "HSE06+D3", "starting_structure": "a calculated one from the Materials Project"}, "values": {"electronic_permittivity": 4.13, "static_permittivity": 21.2, "refractive_index": 2.031, "birefringence": 0.019, "lowest_optical_vibration_at_Γ_in_cm⁻¹": 61, "highest_vibration_at_Γ_without_the_longitudinal_shift_in_cm⁻¹": 806, "highest_vibration_at_Γ_with_the_longitudinal_shift_in_cm⁻¹": 806}, "notes_on_the_results": {"notes": ["Electronic permittivity ε∞, with the ions held: 4.15 in the plane of a and b and 4.07 along c, with a mean of 4.13. Well below the gap and above the vibrations, the mean gives a refractive index of 2.031, and the birefringence is 0.019, with the lower index for a field along c.", "Born charges in e, as means over directions: Pr +4.25, Al +2.95, O −2.40.", "Static permittivity, with the ions free and the cell held: 19.1 in the plane of a and b and 25.4 along c, with a mean of 21.2. Of the 17.1 that the ions add to the mean, 6.81 comes from the vibration at 209 cm⁻¹ (kinetic energy 51% O, 33% Pr and 16% Al), 5.80 from that at 172 cm⁻¹ (53% O, 34% Pr and 13% Al) and 2.86 from that at 449 cm⁻¹ (60% Al and 40% O). The polar vibrations' mean frequency, weighted by what each adds and taken over inverse squares, is 214 cm⁻¹.", "Optical vibrations at Γ, without the longitudinal shift, run from 61 to 806 cm⁻¹, and number 27. The lowest one's kinetic energy is 91% O, and the highest one's 100% O. With the field that a long polar wave brings, the polar vibrations reach 782 cm⁻¹ at most, so the highest frequency is still the 806 of one that isn't polar."]}, "run_times": {"this_calculation": ["Our DFT code, HSE06+D3 DFPT Γ-point phonons with their ground state (10 atoms, 108 k-points): 5.0 min on 16 vCPUs (AMD EPYC).", "Our DFT code, HSE06 single point (10 atoms, 3×3×3 k-mesh): 6 s on 16 vCPUs (AMD EPYC).", "Our DFT code, HSE06 DFPT permittivity and Born charges with their ground state (10 atoms, 3×3×3 k-mesh, 4×4×4 k-mesh for the field's response in a reduced basis, 3×3×3 k-mesh for the exact exchange in that response): 2.4 min on 16 vCPUs (AMD EPYC).", "Together these used 2.0 vCPU-hours."]}}